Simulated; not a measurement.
{"formula": "NpBr2F", "space_group": "R3m", "property": "effective masses", "method": {"name": "r²SCAN+rVV10 without spin–orbit coupling or phonons, as the bare bands' conductivity masses, averaged over each edge's carriers at 300 K", "program": "The DFT code and BoltzTraP2 26.3.1"}, "notes": ["A carrier's mass is the harmonic mean over directions.", "The distance to the next band is the least at one k-point, among the states within 0.1 eV of the edge.", "A density-of-states mass is that of one band with both spins which would hold as many carriers.", "The moments are held in their order, which a real crystal may have lost at 300 K. Another order, even of nearly the same energy, can halve or double a heavy mass.", "Values are capped at 50 mₑ. A heavier mass is only rough, and the interpolation's noise can make it far too light.", "In reality an actinide's 5f bands are much changed by spin–orbit coupling and by correlation, which are left out, so the figures for any edge that is made of them are only a rough guide.", "Coordinates of k are in the reciprocal axes of the conventional cell.", "The remaining notes are on the crystal's structure and ground state.", "A partly filled 5f shell has several states in r²SCAN, and a calculation can end in one that is up to 0.1 eV per atom above the lowest, with another gap and another ranking of the magnetic orders.", "The ground state's moments on neptunium are the spins alone, without the orbital moments that spin–orbit coupling brings. The real moments on neptunium, and their order, may be quite different, or they may vanish.", "r²SCAN puts the filled 5f levels of neptunium too high and the empty ones too low, so the real gap may be much wider than r²SCAN's, as it was by 1.5 to 2 eV in our tests of three dioxides.", "With spin–orbit coupling a gap in r²SCAN+rVV10 is usually too narrow, so it needn't be nearer the real one than the gap without.", "r²SCAN+rVV10 can choose the wrong magnetic order, or give one to a crystal that really has none."], "caution": "Some of these results are doubtful; see the notes after them.", "values": {"electron_mass_mₑ": 38, "electron_masses_by_direction_mₑ": {"in the ab plane": 26, "along c": "over 50"}, "electron_density_of_states_mass_mₑ": 27, "effective_density_of_conduction_states_at_300_K_per_cm3": 3.6e+21, "conduction_bottom_at": "near k = (0, 0.23, 1.07)", "distance_to_the_next_conduction_band_of_its_spin_eV": 0.03, "distance_to_the_conduction_bottom_of_the_other_spin_eV": 0.74, "hole_mass_mₑ": 26, "hole_masses_by_direction_mₑ": {"in the ab plane": 26, "along c": 28}, "hole_density_of_states_mass_mₑ": 10, "effective_density_of_valence_states_at_300_K_per_cm3": 8.4e+20, "valence_top_at": "Γ", "distance_to_the_next_valence_band_of_its_spin_eV": 0.0, "distance_to_the_valence_top_of_the_other_spin_eV": 1.91}, "structure": {"cell": {"a": 4.145, "c": 20.914}, "sites": [["Np", "3a", 0, 0, 0], ["Br", "3a", 0, 0, 0.2407], ["Br", "3a", 0, 0, 0.4269], ["F", "3a", 0, 0, 0.6682]], "relaxed_in": "r²SCAN+rVV10", "starting_structure": "a calculated one from the Alexandria database"}, "ground_state": {"method": "r²SCAN+rVV10", "program": "dft", "energy_above_hull_meV_per_atom": 0, "magnetic_order": "ferromagnetic", "kind_of_order_is_decided_in_this_method": false}, "notes_on_the_results": {"notes": ["Electrons, whose edge lies at a point near k = (0, 0.23, 1.07): 26.5 mₑ in the ab plane and 290 along c, with a harmonic mean of 38.0. Their density-of-states mass, that of one band with both spins which would hold as many carriers as all their valleys do, is 27.3 mₑ. At the edge's own wavevector, the next band of its spin lies 0.19 eV higher. Among the states within 0.1 eV of the edge, that vertical distance falls to about 0.03 eV. The other spin's edge lies about 0.74 eV higher.", "HSE06 puts the conduction bottom at zone-boundary point k = (0, 0, 1.5), so the electrons' masses may differ from these.", "The gap of these bands, 1.84 eV, is well under HSE06's, 3.27, so their edges may be other states than the real ones, or have other shapes.", "The remaining notes are on the crystal's structure and ground state.", "The magnetic order is undecided, since the lowest states are too close to rank with confidence."], "on_the_method": {"known_error": "We have no test on magnets or on bands as narrow as its electrons' and holes', whose masses depend strongly on the functional, and whose real carriers often hop as small polarons."}}, "run_times": {"this_property": ["r²SCAN+rVV10 single point with band energies, 4 runs (4 atoms, 392 k-points, spin-polarised): from 56 s (bands at 1 k-point) to 86 s (bands at 58 k-points) on 4 vCPUs (Intel Xeon), summing to 4.8 min.", "r²SCAN+rVV10 single point with band energies, 2 runs (4 atoms, 392 k-points, bands at 320 k-points, spin-polarised): 29 to 63 s each on 16 vCPUs (Intel Xeon).", "BoltzTraP2, band interpolation and Boltzmann transport (4 atoms, 7 bands, 128 irreducible k-points): 8 s on 4 vCPUs (Intel Xeon).", "Together these used 44 vCPU-minutes."]}}